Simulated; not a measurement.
{"formula": "BaCo4Sn12", "space_group": "Im-3", "property": "relaxed structure and formation energy", "method": {"name": "r²SCAN", "program": "dft", "known_error": "On magnetic metals in our tests, it missed measured formation enthalpies by 0.08 eV per atom and volumes by 2% on average. Its competing phases and elements may have used any of our builds. Put on one zero, their energies agreed within 0.13 meV per atom in nine of ten, but about one magnetic run in fifty ended in another state."}, "notes": ["A learned potential took the relaxation's first steps, and DFT finished it. No distortion of lower symmetry was looked for, except any that an order of spins or orbitals brings, so the crystal may be unstable against one.", "The values with spin–orbit coupling rest on a further run, with no atom moved and the spins started along c. All the others leave it out.", "The hull is built from a list of measured and predicted phases of these elements, in the same method. Most of those were relaxed by a learned potential and then loosely by DFT, which in a few left the potential's cell as it was.", "In our tests the cohesive energies of 22 transition metals missed by 0.4 eV per atom on average, and a compound carries its elements' errors in proportion.", "The states at the Fermi level are averaged over about 0.1 eV.", "Our list of phases has no other structure of this formula, so none was compared.", "r²SCAN puts the magnetic metals Cr, Fe and Co too low in energy beside many of their compounds, so one that has been made can seem unstable, most of all where that element is among its competing phases. In our tests, the formation energies of CoSb, Co₂P, Zr₂Co, HfCo₂, FeGe, FeSi and Cr₃Si lay about 0.1 to 0.2 eV per atom above measured ones, but those of Pt's alloys with Cr or Fe (CrPt₃, FePt, FePt₃ and Fe₃Pt) lay about as far below. r²SCAN puts grey tin, the reference for Sn, about 0.1 eV per atom too far below white tin, the metal (against the real difference in Mehl et al., arXiv:2010.07168). So a metal's formation energy can be about 0.1 eV too high for each Sn atom, as our fit to measured intermetallics also finds, with a wide scatter. That changes its energy above the hull only where elemental Sn is a competing phase.", "r²SCAN can give a metal moments that are too large, or that the real one lacks, and can choose the wrong order."], "structure": {"cell": {"a": 9.28}, "sites": [["Ba", "2a", 0, 0, 0], ["Co", "8c", 0.25, 0.25, 0.25], ["Sn", "24g", 0, 0.1747, 0.3381]], "relaxed_in": "r²SCAN", "before_relaxation": {"source": "a calculated one from the Alexandria database", "space_group": "Im-3", "cell": {"a": 9.324}, "sites": [["Ba", "2a", 0, 0, 0], ["Co", "8c", 0.25, 0.25, 0.25], ["Sn", "24g", 0, 0.1776, 0.3359]]}}, "values": {"formation_energy_eV_per_atom": 0.018, "energy_above_hull_meV_per_atom": 140, "cohesive_energy_eV_per_atom": 3.52, "band_gap_eV": 0.0, "states_at_fermi_level_per_eV_per_atom": 0.46, "unenhanced_sommerfeld_coefficient_mJ_per_K2_per_mol_of_atoms": 1.09, "density_g_per_cm3": 7.47, "volume_Å3_per_atom": 23.51, "magnetic_order": "antiferromagnetic", "kind_of_order_is_decided_in_this_method": true, "net_moment_μB_per_formula_unit": 0.0, "formation_energy_with_spin_orbit_eV_per_atom": 0.017, "band_gap_with_spin_orbit_eV": 0.0, "states_at_fermi_level_with_spin_orbit_per_eV_per_atom": 0.48, "dimensions_of_bonding": 3, "is_polar": false, "nearest_neighbours_Å": {"Co–Sn": 2.56, "Ba–Sn": 3.53}, "neighbours": {"Ba": "12 Sn at 3.53 Å", "Co": "6 Sn at 2.56 Å [octahedron, angles 83 to 97°]", "Sn": "2 Co at 2.56 Å (130° apart), 6 Sn (1 at 3.00, 1 at 3.24 and 4 at 3.37 Å) and 1 Ba at 3.53 Å"}, "lowest_mixture_of_other_formulas": [{"formula": "Sn", "share_of_atoms": 0.588}, {"formula": "Co", "share_of_atoms": 0.235}, {"formula": "BaSn2", "space_group": "P-3m1", "share_of_atoms": 0.176, "formation_energy_eV_per_atom": -0.696, "structure_is_from": "the Materials Project"}], "energy_above_that_mixture_meV_per_atom": 140}, "notes_on_the_results": {"notes": ["The formation energy is relative to bcc Ba, ferromagnetic fcc Co (lower in r²SCAN than its usual form) and grey Sn."]}, "run_times": {"relaxation_and_ground_state": ["The learned potential PET-OMat, first guess at the structure, which DFT may not use (17 atoms): 13 s on 4 vCPUs (Intel Xeon).", "r²SCAN single point, 5 runs (17 atoms): from 22 s (3×3×3 k-mesh, spin-polarised) to 64 s (128 k-points, spin-polarised, light settings) on 4 vCPUs (Intel Xeon), summing to 3.3 min.", "r²SCAN single point, 9 runs (spin-polarised): from 8 s (17 atoms, 6×6×6 k-mesh) to 2.1 min (68 atoms, 3×3×3 k-mesh, light settings) on 16 vCPUs, summing to 8.2 min.", "r²SCAN relaxation, 2 runs (spin-polarised): 8 s (17 atoms, 5×5×5 k-mesh, 4 steps) and 3.2 min (34 atoms, 108 k-points, 5 steps) on 16 vCPUs.", "r²SCAN single point with band energies (34 atoms, 108 k-points, bands at 84 k-points, spin-polarised): 81 s on 16 vCPUs (AMD EPYC).", "r²SCAN single point with density of states (34 atoms, 36 k-points, 288-point k-mesh for the density of states, spin-polarised): 2.3 min on 16 vCPUs (Intel Xeon).", "r²SCAN+SOC single point with density of states (34 atoms, 36 k-points, 288-point k-mesh for the density of states): 3.0 min on 16 vCPUs (AMD EPYC).", "Together these used 5.1 vCPU-hours."]}}